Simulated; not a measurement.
{"film": "amorphous In–Ga–Zn oxide (In:Ga:Zn = 10:1:1)", "defect": "one added H", "series": "Added H atoms in amorphous In–Ga–Zn oxide (In:Ga:Zn = 10:1:1), from site to site", "method": "Plane-wave PAW DFT in our DFT code, at the one k-point (¼, ¼, ¼) and at the film's own fixed lattice. r²SCAN found the structures, with the middle of a smooth cutoff at 330 eV in the searches and then at 540 eV. HSE06, DD-PBE0 and HISS are single points at those structures, at 510 eV. DD-PBE0 has 1/ε∞ = 0.25 of exact exchange, by the film's calculated ε∞, and HISS is a double range-separated hybrid. An even number of electrons was relaxed without spin, and then tested for a lower magnetic state in r²SCAN, but in the hybrids only at saddles with a narrow gap. \"HSE06, relaxed\" is no single point, but has each structure converged again in HSE06. At each charge DFT relaxed starting structures about the site, and for a full shell that stayed there a learned potential proposed more. The lowest form at the site was taken, which needn't be the lowest in the cell. Where hops were searched, it then settled, step by step, into any lower minimum that it reaches with its electrons kept, either over less than 0.2 eV or, if that minimum is no hop away, by a way no higher than its lowest hop. Values are for the settled form unless they say otherwise. H was searched throughout one sphere, of radius 3.5 Å about an O, so its forms lie at different places. At +1 it's a hydroxyl. At −1 it was searched as H⁻ on metal, and separately as a hydroxyl beside two electrons that metals trap within 4.2 Å of the H, and a level takes the lower of those in each method unless it says otherwise. That second search mostly began by drawing two metals together as the O between them made way. It had no learned potential, hops or settling, so how fast its form arises is unknown, and charge 0 wasn't started from it. A hop moves an O or H by over 1.5 Å to another site, or changes what an H is bonded to. It keeps any trapped electrons at every minimum and saddle on its way, and in r²SCAN has a barrier back of at least 0.15 eV. Its barrier is r²SCAN's highest saddle over the start, with no zero-point energy or correction for images. Where it has several, those within 0.1 eV of that one were tested too, and some lower ones, as where its prefactor is large. Its rate adds the waiting time over any of them that lengthens the wait by a quarter or more in some method. An untested one may still be the slowest. A rate is along that one way, and counts no time in any minimum but the start. A hop's end may fall further. A single hop may be undone, so these aren't the activation energies of diffusion. Climbing-image nudged elastic bands (NEBs) ran towards the likeliest neighbouring minima. A saddle was sought at each hump, and any that converged was relaxed down both sides, until saddles, or NEBs with no hump, joined the two ends, or a few rounds had run. The lowest hops found are given, with each sort of end in turn. Rates are from harmonic transition-state theory with quantum modes and no thermal expansion, times Skodje and Truhlar's tunnelling factor for a parabolic barrier. A prefactor is one saddle's rate divided by exp(−barrier/kT), so it includes the zero-point energy, which the barrier leaves out. Every method's rate has r²SCAN's prefactor, in which any other mode within 15 cm⁻¹ of zero counts as 15. The modes are the whole cell's, at the lower cutoff. Structures and charges are r²SCAN's. In, Ga and Zn count as bonded to O within 2.65, 2.35 and 2.5 Å, and to H within 2.45, 2.2 and 2.25. A bond to O is broken or made if it passes that by 0.15 Å on both sides. Coordinates are in Å from the O, the vacant site, the H or the middle of two H.", "film's_making": "The film is modelled by 7 cubic, periodic and stoichiometric cells of 177 atoms, with no surface and no hydrogen of their own. A learned potential cooled each from a melt, at 30 K/ps from 1,900 to 700 K, at no pressure. Most compositions were cooled more slowly, but those like this one then tend to crystallise. 1 more of this film's cells was dropped for beginning to crystallise. r²SCAN relaxed the cells to zero pressure, though a cube keeps a shear stress of about 1 GPa, and aged them: it put a vacancy (neutral, and +2) or a proton at each O, or a hydride beside each metal atom, relaxed, undid that and relaxed again, and kept any form that was over 0.04 eV lower with no O–O or metal–metal bond. A wider search can still find lower ones. A sputtered or ALD film isn't made so, and its structure may differ.", "known_errors": "At 34 sites r²SCAN's search was repeated with twice the effort and another seed. Of their 50 lowest barriers, 37 stayed within 0.05 eV. The rest moved by a median of 24%, and three several-fold, mostly as the defect began in another form. At the full cutoff and with opposite finite differences, 12 hops' r²SCAN prefactors moved by 0.08 of a decade (root mean square; 20%), but the harmonic approximation itself wasn't tested. Converged again in cells eight times as large, in r²SCAN at the lower cutoff, 61 barriers moved by 0.10 eV (root mean square; 12% of their mean), and most where the defect rearranges the film widely. Nine more had saddles whose filled level lay over r²SCAN's conduction edge or within 0.3 eV of it, and at least four of those ionised. Even with their electrons kept at the defect, the nine fell by 25% on average (17% in HSE06 at those structures), and two by over 75%. At the same structures, 31 r²SCAN barriers differed in VASP by 0.05 eV (root mean square; 6%). Against the RPA at the same structures, 36 barriers of defects with H were on average 12% lower in r²SCAN, and 7 to 8% in HSE06 and DD-PBE0, while HISS's scattered by 12%. For 24 of bare vacancies, the root mean square difference was 5% in HSE06 and DD-PBE0, 10% in r²SCAN and 14% in HISS. ", "lab_check": "We found no measurement of single hops in a film, or of H⁻'s, so only H⁺'s long-range diffusion was tested. For H⁺ in crystalline In₂O₃, HSE06's diffusivity at 450 °C was 6 times the measured one, within our bar of 30 times, but its activation energy was 44% (0.21 eV) too high, which misses our bar of 25%. In amorphous InGaZnO₄, HSE06's diffusivity (a geometric mean of eight cells) was off from four measured ones by a factor of 12 (from the logarithms' root mean square), within the bar of 30, being about 12 times too low at 100 °C and 19 times too high at 400. Its activation energy was 54% (0.44 eV) over the slope through those four, which misses the bar of 25%, and the other methods' were 46 to 68% over. The search was widened after the first comparison, in which HSE06 had a factor of 14 and 61%. The four are from one study, by way of a later paper's figure, of films rich in H whose ratio we took to be 1:1:1, and don't lie on one line: deuterium's slope up to 200 °C is 0.89 eV, and H's from 300 °C is 1.29. In crystalline ZnO, where we set no bar as measured slopes disagree, HSE06's diffusivity at 300 °C was about 85 times two measured ones, which traps may lower. Models of films' anneals and transistors' drift that were built on like calculations have missed their tests against measurements.", "cell": {"atoms": "In60 Ga6 Zn6 O105", "side_Å": 13.31, "film's_density_g/cm³": 6.57}, "site": "cell 6, site 133, an O that was chosen at random, apart from its cell's others", "charges": [{"charge": "+1", "start": {"hydrogen_is": "a hydroxyl", "hydrogen": [{"nearest_O_Å": 1.003, "next_O_Å": 1.68, "between_those_O_Å": 2.66, "nearest_O's_metals": "In at 2.21 Å (6 O), In at 2.24 Å (5 O), In at 2.31 Å (6 O)", "Bader_charge_e": 0.63}]}, "search": "35 relaxations at neighbouring places, 46 NEBs and 56 saddles", "hops": [{"hop": "the proton moves to another O", "saddles_on_the_way": 2, "at_the_highest": "a rearrangement on the way", "H_moves_Å": [0.93], "film's_change": {"furthest_move": "O by 2.64 Å", "move_over_0.5_Å": "7 O and 2 In", "bonds_broken": "7 In–O and 1 Zn–O", "bonds_made": "6 In–O, 1 Ga–O and 1 Zn–O"}, "saddle": {"its_unstable_mode_moves_most": "O", "hydrogen": [{"nearest_O_Å": 0.978, "next_O_Å": 2.12, "between_those_O_Å": 2.95, "nearest_O's_metals": "In at 2.13 Å (4 O), In at 2.35 Å (6 O), In at 2.39 Å (6 O)", "Bader_charge_e": 0.61}], "moving_O's_metals": "In at 2.02 Å (6 O), In at 2.04 Å (5 O), In at 2.50 Å (6 O)", "atoms_within_3.5_Å_of_the_moving_O_xyz": "O 0.00 0.00 0.00; In -1.77 0.94 -0.25; In 1.63 -0.29 -1.19; In 1.21 -1.57 1.52; O 0.87 -2.37 -0.46; O 2.49 -0.04 0.76; H 1.73 1.94 0.66; O -2.43 -1.07 0.64; In -1.24 -2.41 -0.40; O -0.74 2.61 -1.47; O -2.23 1.29 2.05; O -0.02 -0.97 3.20; O 1.65 1.29 -2.64; O -2.81 0.19 -1.91; O 1.96 2.84 0.37; In -2.11 -0.75 2.67", "imaginary_wavenumber_cm⁻¹": 103}, "end": {"hydrogen_is": "a hydroxyl", "hydrogen": [{"nearest_O_Å": 0.99, "next_O_Å": 1.78, "between_those_O_Å": 2.73, "nearest_O's_metals": "In at 2.12 Å (4 O), In at 2.29 Å (6 O), In at 2.36 Å (6 O)", "Bader_charge_e": 0.62}]}, "end_over_the_start_eV": {"r²SCAN": -0.35, "HSE06": -0.43, "DD-PBE0": -0.43, "HISS": -0.5, "HSE06, relaxed": -0.41}, "barrier_eV": {"r²SCAN": 0.89, "HSE06": 0.9, "DD-PBE0": 0.9, "HISS": 1.01, "HSE06, relaxed": 0.91}, "barrier's_range_across_methods": {"eV": 0.13, "percent_of_their_mean": 14}, "zero-point_change_eV": -0.04, "rates": {"100 °C": {"prefactor_THz": 180.0, "log10_of_the_rate_per_second": {"r²SCAN": 2.3, "HSE06": 2.1, "DD-PBE0": 2.1, "HISS": 0.6, "HSE06, relaxed": 2.0}, "range_in_decades": 1.7, "H's_rate_over_D's": 0.9}, "250 °C": {"prefactor_THz": 170.0, "log10_of_the_rate_per_second": {"r²SCAN": 5.7, "HSE06": 5.6, "DD-PBE0": 5.5, "HISS": 4.5, "HSE06, relaxed": 5.5}, "range_in_decades": 1.2, "H's_rate_over_D's": 0.9}, "400 °C": {"prefactor_THz": 180.0, "log10_of_the_rate_per_second": {"r²SCAN": 7.6, "HSE06": 7.5, "DD-PBE0": 7.5, "HISS": 6.7, "HSE06, relaxed": 7.5}, "range_in_decades": 0.9, "H's_rate_over_D's": 0.9}}}], "notes": ["The search ended while the defect was still finding lower forms, so few of this one's hops were tried."]}, {"charge": "−1", "start": {"hydrogen_is": "H on metal", "hydrogen": [{"nearest_O_Å": 2.506, "its_metals": "In at 1.81 Å (5 O)", "Bader_charge_e": -0.43}]}, "search": "22 relaxations at neighbouring places, 10 NEBs and 14 saddles", "ionising": "It can give electrons to the conduction band, as it becomes a hydroxyl. In r²SCAN the lowest such way found has its top 0.71 eV over the start. That is only an upper bound, and has no rate, since the band lies well over its true edge at this k-point. That way is lower than any hop that was found at this charge, so in r²SCAN it would probably ionise first.", "hops": [{"hop": "H moves among the metals", "saddles_on_the_way": 2, "H_moves_Å": [3.4], "film's_change": {"furthest_move": "O by 1.14 Å", "move_over_0.5_Å": "3 O", "bonds_broken": "1 In–O and 1 Ga–O", "bonds_made": "2 In–O"}, "saddle": {"its_unstable_mode_moves_most": "H", "hydrogen": [{"nearest_O_Å": 2.28, "its_metals": "In at 1.79 Å (4 O)", "Bader_charge_e": -0.38}], "atoms_within_3.5_Å_of_the_moving_H_xyz": "H 0.00 0.00 0.00; In 0.56 -1.24 1.17; O -0.65 -0.20 -2.18; O -0.99 0.19 2.13; O 1.78 -1.76 -0.52; In -2.06 -1.30 -1.08; O -0.67 2.67 -0.30; In -1.85 1.75 1.13; In -0.37 1.89 -2.22; O -2.95 0.35 -0.03; In 0.78 -1.69 -2.33; O 2.06 -0.45 2.45; In 2.36 1.61 1.73; O -0.48 -2.96 1.68", "imaginary_wavenumber_cm⁻¹": 434}, "end": {"hydrogen_is": "H on metal", "hydrogen": [{"nearest_O_Å": 2.406, "its_metals": "In at 1.75 Å (5 O), In at 1.86 Å (4 O)", "Bader_charge_e": -0.43}]}, "end_over_the_start_eV": {"r²SCAN": 0.71, "HSE06": 0.57, "DD-PBE0": 0.58, "HISS": 0.37}, "barrier_eV": {"r²SCAN": 1.35, "HSE06": 1.24, "DD-PBE0": 1.24, "HISS": 1.13}, "barrier's_range_across_methods": {"eV": 0.23, "percent_of_their_mean": 18}, "zero-point_change_eV": 0.05, "rates": {"100 °C": {"prefactor_THz": 0.26, "log10_of_the_rate_per_second": {"r²SCAN": -6.9, "HSE06": -5.3, "DD-PBE0": -5.4, "HISS": -3.8}, "range_in_decades": 3.1, "H's_rate_over_D's": 1.4}, "250 °C": {"prefactor_THz": 0.34, "log10_of_the_rate_per_second": {"r²SCAN": -1.5, "HSE06": -0.4, "DD-PBE0": -0.4, "HISS": 0.7}, "range_in_decades": 2.2, "H's_rate_over_D's": 1.4}, "400 °C": {"prefactor_THz": 0.39, "log10_of_the_rate_per_second": {"r²SCAN": 1.5, "HSE06": 2.3, "DD-PBE0": 2.3, "HISS": 3.2}, "range_in_decades": 1.7, "H's_rate_over_D's": 1.3}}}], "notes": ["At the start, relaxing in HSE06 led to another structure, with a move of 0.6 Å, so that has no value."]}], "note_on_the_runs": "A run of rough relaxations has up to four, with the time of all and the steps of the longest.", "run_times": ["rough r²SCAN relaxations of a search, in our DFT code, 11 runs (178 atoms): 131 to 489 s each on 8 vCPUs (AMD EPYC, Intel Xeon).", "rough r²SCAN bands, with their saddles and descents, in our DFT code, 56 runs (178 atoms): 122 to 3,052 s each on 8 vCPUs (AMD EPYC, Intel Xeon).", "rough r²SCAN relaxations of a search, in our DFT code, 6 runs (178 atoms): 179 to 588 s each on 4 vCPUs (AMD EPYC).", "r²SCAN saddle search and single point, in our DFT code, 3 runs (178 atoms): 234 to 1,573 s each on 8 vCPUs (AMD EPYC, Intel Xeon).", "single points in HSE06, DD-PBE0, HISS, with the search for lower states, in our DFT code, 2 runs (178 atoms): 42 to 54 s each on one H100.", "HSE06 saddle search and single point, in our DFT code, 2 runs (178 atoms): 33 to 34 s each on one H100.", "r²SCAN relaxation and single point, in our DFT code, 2 runs (178 atoms): 188 to 604 s each on 8 vCPUs (AMD EPYC, Intel Xeon).", "single points in HSE06, DD-PBE0, HISS, with the search for lower states, in our DFT code, 2 runs (178 atoms): 729 to 1,166 s each on 16 vCPUs (AMD EPYC, Intel Xeon).", "HSE06 relaxation and single point, in our DFT code (178 atoms): 1,035 s on 16 vCPUs (Intel Xeon).", "the whole cell's rough r²SCAN force constants, by finite differences, in our DFT code, 3 runs (178 atoms): 236 to 268 s each on one H100.", "HSE06 relaxation and single point, in our DFT code (178 atoms): 27 s on one H100.", "the whole cell's rough r²SCAN force constants, by finite differences, in our DFT code (178 atoms): 17,553 s on 4 vCPUs (AMD EPYC)."]}